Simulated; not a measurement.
{"formula": "RbNpCl2F6", "space_group": "Immm", "property": "band gap", "method": {"name": "HSE06, without phonons or spin–orbit coupling", "program": "dft", "known_error": "We have no test on such magnets, and in our tests on four magnetic dioxides of actinides HSE06 missed the measured gap by 0.3 eV on average."}, "notes": ["HSE06's band edges were sought on its k-mesh, at points where the ground state's bands lie at or near their edges, and where its own levels pointed to a narrower gap. So a place that symmetry doesn't fix is usually taken from those bands, and is only rough.", "Spin–orbit coupling, which is left out, splits a partly filled f shell, and may change this gap markedly.", "Coordinates of k are in the reciprocal axes of the conventional cell.", "The remaining notes are on the crystal's structure and ground state.", "A partly filled 5f shell has several states in r²SCAN, and a calculation can end in one that is up to 0.1 eV per atom above the lowest, with another gap and another ranking of the magnetic orders.", "The ground state's moments on neptunium are the spins alone, without the orbital moments that spin–orbit coupling brings. The real moments on neptunium, and their order, may be quite different, or they may vanish.", "r²SCAN puts the filled 5f levels of neptunium too high and the empty ones too low, so the real gap may be much wider than r²SCAN's, as it was by 1.5 to 2 eV in our tests of three dioxides.", "r²SCAN+rVV10 can choose the wrong magnetic order, or give one to a crystal that really has none."], "caution": "The crystal's structure or ground state is in some doubt; see the notes after the results.", "values": {"band_gap_eV": 3.53, "gap_type": "direct", "valence_top_at": "near k = (0.48, 0, 0)", "conduction_bottom_at": "near k = (0.48, 0, 0)", "least_direct_gap_eV": 3.53, "band_gap_with_spin_orbit_eV": null}, "structure": {"cell": {"a": 6.371, "b": 7.842, "c": 9.573}, "sites": [["Rb", "2a", 0, 0, 0], ["Np", "2c", 0.5, 0.5, 0], ["Cl", "4j", 0.5, 0, 0.1044], ["F", "4i", 0, 0, 0.2816], ["F", "8n", 0.2633, 0.3215, 0]], "relaxed_in": "r²SCAN+rVV10", "starting_structure": "a calculated one from the Alexandria database"}, "ground_state": {"method": "r²SCAN+rVV10", "program": "dft", "energy_above_hull_meV_per_atom": 77, "band_gap_eV": 1.15, "band_gap_with_spin_orbit_eV": 1.13, "magnetic_order": "ferromagnetic", "kind_of_order_is_decided_in_this_method": false}, "notes_on_the_results": {"notes": ["Both edges belong to the majority spin.", "The conduction bands are as low at the zone-boundary point k = (0.5, 0, 0.5), to within 0.01 eV.", "HSE06 with spin–orbit coupling isn't set up here for magnets. The change that the coupling makes in r²SCAN+rVV10 would leave a gap of 3.51 eV, but what it does to this partly filled shell there needn't hold in HSE06.", "The remaining notes are on the crystal's structure and ground state.", "The crystal's relaxation began in space group Pmmn with 20 atoms in the primitive cell, and ended within 0.03 Å of the higher symmetry of space group Immm.", "The crystal's strongest bonds, judged by their lengths, formed layers before its relaxation, and now form a three-dimensional network.", "The magnetic order is undecided, since the lowest states are too close to rank with confidence."]}, "run_times": {"this_property": ["HSE06 single point with band energies, 2 runs (10 atoms, 45 k-points, bands at 7 k-points, spin-polarised): 2.3 to 9.9 min each on 16 vCPUs (Intel Xeon).", "PBEsol+U single point, 2 runs (10 atoms, 16 k-points, spin-polarised): 6 to 14 s each on 4 vCPUs (Intel Xeon).", "PBEsol+U search for the lowest filling of the orbitals (10 atoms, 16 k-points, spin-polarised, light settings): 49 s on 4 vCPUs (Intel Xeon).", "Together these used 3.3 vCPU-hours."]}}